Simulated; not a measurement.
{"formula": "SrScPO", "space_group": "Pmc2_1", "property": "infrared spectrum", "method": {"name": "r²SCAN, from the harmonic vibrations at Γ and the Born charges", "program": "dft", "known_error": "In our tests of r²SCAN on 200 measured infrared and Raman lines of 41 crystals, half of the frequencies were within 1.6% and nine in ten within 7%, soft ones worst, but no intensity was compared with a measurement."}, "notes": ["By symmetry, the optical modes are 4A2, seen in Raman spectra alone; and 7A1 + 3B1 + 7B2, seen in both Raman and infrared spectra.", "Only a few kinds of bond are examined in naming a mode's motion, so it may also stretch others.", "The lines are at their harmonic, transverse frequencies. Stability away from Γ wasn't calculated. Intensities are areas, averaged over directions and for a mole of the formula as it's written. A relative one has the largest as 100, and is null where symmetry forbids the line. Brackets give the direction of the field that is absorbed. Only the main shares of the kinetic energy are given.", "The remaining notes are on the crystal's structure and ground state.", "The gap in r²SCAN is typically 20 to 30% too narrow, by our tests."], "caution": "Some of these results are doubtful; see the notes after them.", "structure": {"cell": {"a": 4.506, "b": 6.892, "c": 6.12}, "sites": [["Sr", "2a", 0, 0.2145, 0], ["Sc", "2b", 0.5, 0.3797, 0.4102], ["P", "2a", 0, 0.231, 0.5066], ["O", "2b", 0.5, 0.3726, 0.0792]], "relaxed_in": "r²SCAN", "starting_structure": "a calculated one from the Open Quantum Materials Database"}, "values": {"infrared_active_lines": 17, "strongest_line_cm-1": 342, "its_intensity_km_per_mol": 1106, "total_intensity_km_per_mol": 2913, "highest_polar_longitudinal_frequency_cm-1": 625, "lines": [{"frequency_cm-1": 74, "symmetry": "A1 (∥ c)", "relative_intensity": 0, "raman_active": true, "kinetic_energy": "Sr 52%, Sc 24%, P 17%"}, {"frequency_cm-1": 100, "symmetry": "B2 (∥ b)", "relative_intensity": 0, "raman_active": true, "kinetic_energy": "Sr 71%, P 20%"}, {"frequency_cm-1": 101, "symmetry": "A2", "relative_intensity": null, "raman_active": true, "kinetic_energy": "Sr 92%"}, {"frequency_cm-1": 122, "symmetry": "A2", "relative_intensity": null, "raman_active": true, "kinetic_energy": "Sc 50%, P 46%"}, {"frequency_cm-1": 152, "symmetry": "A1 (∥ c)", "relative_intensity": 0, "raman_active": true, "kinetic_energy": "Sr 57%, Sc 20%, P 17%"}, {"frequency_cm-1": 153, "symmetry": "B2 (∥ b)", "relative_intensity": 12, "raman_active": true, "kinetic_energy": "Sr 50%, Sc 25%, P 18%"}, {"frequency_cm-1": 154, "symmetry": "B1 (∥ a)", "relative_intensity": 5, "raman_active": true, "kinetic_energy": "Sr 49%, Sc 25%, P 24%"}, {"frequency_cm-1": 189, "symmetry": "A1 (∥ c)", "relative_intensity": 5, "raman_active": true, "kinetic_energy": "Sr 35%, Sc 33%, P 23%"}, {"frequency_cm-1": 206, "symmetry": "B2 (∥ b)", "relative_intensity": 6, "raman_active": true, "kinetic_energy": "P 62%, Sr 22%"}, {"frequency_cm-1": 237, "symmetry": "A1 (∥ c)", "relative_intensity": 13, "raman_active": true, "kinetic_energy": "P 67%, Sc 23%"}, {"frequency_cm-1": 249, "symmetry": "B2 (∥ b)", "relative_intensity": 2, "raman_active": true, "kinetic_energy": "P 45%, Sc 24%, O 23%"}, {"frequency_cm-1": 289, "symmetry": "A1 (∥ c)", "relative_intensity": 3, "raman_active": true, "kinetic_energy": "P 58%, Sc 34%"}, {"frequency_cm-1": 303, "symmetry": "B2 (∥ b)", "relative_intensity": 7, "raman_active": true, "kinetic_energy": "Sc 47%, P 37%, O 16%"}, {"frequency_cm-1": 307, "symmetry": "A2", "relative_intensity": null, "raman_active": true, "kinetic_energy": "O 97%"}, {"frequency_cm-1": 311, "symmetry": "B1 (∥ a)", "relative_intensity": 4, "raman_active": true, "kinetic_energy": "O 80%, P 18%"}, {"frequency_cm-1": 342, "symmetry": "B1 (∥ a)", "relative_intensity": 100, "raman_active": true, "kinetic_energy": "Sc 49%, P 41%"}, {"frequency_cm-1": 343, "symmetry": "A2", "relative_intensity": null, "raman_active": true, "kinetic_energy": "P 52%, Sc 48%"}, {"frequency_cm-1": 411, "symmetry": "A1 (∥ c)", "relative_intensity": 15, "raman_active": true, "kinetic_energy": "O 80%, Sc 20%", "motion": "stretches Sc–O"}, {"frequency_cm-1": 463, "symmetry": "B2 (∥ b)", "relative_intensity": 4, "raman_active": true, "kinetic_energy": "O 56%, Sc 44%", "motion": "stretches Sc–O"}, {"frequency_cm-1": 478, "symmetry": "A1 (∥ c)", "relative_intensity": 59, "raman_active": true, "kinetic_energy": "O 79%, Sc 20%", "motion": "stretches Sc–O"}, {"frequency_cm-1": 594, "symmetry": "B2 (∥ b)", "relative_intensity": 28, "raman_active": true, "kinetic_energy": "O 85%", "motion": "stretches Sc–O"}]}, "ground_state": {"method": "r²SCAN", "program": "dft", "energy_above_hull_meV_per_atom": 105, "magnetic_order": "none"}, "notes_on_the_results": {"notes": ["The Born charges, as means over directions and each element's atoms, are 2.30 for Sr, 3.06 for Sc, −2.88 for P and −2.48 for O. A line's dipole needn't follow from the mean Born charges, since their principal values run from 1.83 to 2.69 for Sr, from 2.00 to 4.25 for Sc, from −3.95 to −2.24 for P and from −3.50 to −1.82 for O.", "The stiffness against its softest strain is too small, or too uncertain, to tell whether the structure is mechanically stable."]}, "run_times": {"this_property": ["r²SCAN DFPT Γ-point phonons, permittivity and Born charges with their ground state (8 atoms, 72 k-points, further k-points of its own for the field's response): 22 s on 16 vCPUs (AMD EPYC)."]}}